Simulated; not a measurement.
{"conductor": "Al (fcc)", "boundary": "Σ53 (950)[001] symmetric tilt boundary", "disorientation_deg": 31.9, "series": ["The resistance of grain boundaries in Al (fcc): symmetric tilt about [001]", "The resistance of the Σ53 (950)[001] symmetric tilt boundary in cubic conductors"], "method": "Landauer transmission at zero bias between two semi-infinite perfect crystals, from plane-wave PAW DFT in our DFT code, in r²SCAN, PBEsol and LAK (the meta-GGA of Lebeda, Aschebrock and Kümmel), all on one structure. The junction's potential comes from a slab of 270 atoms, with about 15 Å or more of each crystal, k-points that span 38 Å or more, a Gaussian smearing of 0.1 eV and no search for lower electronic states. Each crystal's potential comes from a bulk run of its own. The plane waves fade out smoothly around 300 eV in r²SCAN, 300 eV in PBEsol and 570 eV in LAK. The conductance per area, G, is averaged over the electrons' energies at 300 K, with the atoms at rest, and is summed over 312 inequivalent k-points in r²SCAN, which the program refined. With G₁ and G₂ the perfect crystals' ballistic conductances, the specific resistance is 1/G − (1/G₁ + 1/G₂)/2, a formula that takes the arriving electrons' directions to be randomised. 1 fΩ m² is 10⁻¹⁵ Ω m². In r²SCAN, PBEsol and LAK we left out the program's second self-consistent run, at 300 K and on refined k-points.", "structure_found_by": "The clean boundary is flat, ordered and at 0 K. 1,729 trials on interatomic potentials, ranked by the learned potential PET-MAD, proposed its forms. r²SCAN relaxed the best in a periodic bicrystal, whose boundaries are about 17 Å apart, and this is the lowest that ended soundly, or the simplest that ties with it. It was then set between two perfect crystals at r²SCAN's lattice, which were held at the offset of that bicrystal's grains, and r²SCAN relaxed the 23 Å between them again, in a slab with about 7 Å or more of each.", "tests": "On 15 ordered grain boundaries in 11 conductors, 25 Å of each crystal in the slab changed the resistance by at most 0.5%. Relaxing a region about 10 Å thicker around each of those boundaries changed its resistance by at most 2%. As a second code, SIESTA with TBtrans repeated 200 of our smaller ordered boundaries in PBEsol, on the same structures and by the same formula. Of those, 95 had a guest, and 183 were drawn at random. It gave no result on 2 more. Our DFT code's whole resistance differed from SIESTA's by a median 1.3%, and by at most 20%.", "lab_check": "This method missed its lab check. As a share of what measured polycrystals show for each boundary crossed, which is itself uncertain by up to twofold, the median resistance of clean coincidence boundaries was about 90% in Al, 20% in Cu and 20% in Ni. Against less certain measurements it was about 50% in Au and 80% in Mo. Aluminium's coherent twin resisted 9 times as much as in its one measurement, in each of two programs. Earlier studies by this method missed too, as real boundaries in bulk metals resisted more than the calculated ones.", "results": {"r²SCAN": {"specific_resistance_fOhm_m2": 0.408, "conductance_per_fOhm_m2": 0.8925, "perfect_crystal's_ballistic_conductance_per_fOhm_m2": 1.4, "percent_of_channels_reflected": 36.4, "program's_estimate_of_the_k_sum's_error_in_the_conductance_percent": 0.7}, "PBEsol": {"specific_resistance_fOhm_m2": 0.369, "conductance_per_fOhm_m2": 0.9596, "perfect_crystal's_ballistic_conductance_per_fOhm_m2": 1.49, "percent_of_channels_reflected": 35.4, "program's_estimate_of_the_k_sum's_error_in_the_conductance_percent": 0.7}, "LAK": {"specific_resistance_fOhm_m2": 0.418, "conductance_per_fOhm_m2": 0.873, "perfect_crystal's_ballistic_conductance_per_fOhm_m2": 1.38, "percent_of_channels_reflected": 36.5, "program's_estimate_of_the_k_sum's_error_in_the_conductance_percent": 0.7}}, "range_across_methods_as_percent_of_their_mean": 12.4, "resistivity_that_one_such_boundary_across_a_line_every_10_nm_would_add_uOhm_cm": {"r²SCAN": 4.08, "PBEsol": 3.69, "LAK": 4.18}, "copper_calculated_likewise": {"boundary": "Σ53 (950)[001] symmetric tilt boundary", "specific_resistance_fOhm_m2": {"r²SCAN": 0.138, "PBEsol": 0.136, "LAK": 0.142}, "this_boundary's_over_that": {"r²SCAN": 3.0, "PBEsol": 2.7, "LAK": 2.9}}, "the_boundary": {"about": "In r²SCAN, for the clean boundary in the periodic bicrystal. A bond joins atoms within 3.41 Å. An atom is disturbed if its neighbours lie, as a root mean square, over a tenth of the shortest bond from their places in either grain.", "lattice_constants_A": [3.995, 3.995, 3.995], "energy_J_m2": 0.676, "excess_volume_A3_per_A2": 0.49, "repeat's_area_A2": 82.1, "the_boundary's_plane_is": "a glide plane", "disturbed_atoms_per_nm2": 29.2, "net_bonds_missing_per_nm2": 14.6, "shortest_distances_A": {"bicrystal": {"Al–Al": 2.54}, "bulk": {"Al–Al": 2.82}}}, "its_electrons": {"method": "r²SCAN", "percent_reflected_at_0.15_eV_below_the_Fermi_level_at_it_and_0.15_eV_above": [35, 37, 35]}, "structure": {"repeat_in_the_plane_A": [[3.9947, 0.0, 0.0], [0.0, 20.5638, 0.0]], "lower_crystal": {"fills_the_heights_below_A": 5.679, "vectors_A": [[-3.9947, 0.0, 0.0], [0.0, -20.5638, 0.0], [1.9973, -4.4619, 0.194]], "atoms_A": [["Al", 1.997, 17.654, 8.492]]}, "atoms_between_A": [["Al", 1.997, 18.422, 5.782], ["Al", 0.0, 13.956, 5.989], ["Al", 1.997, 9.497, 6.176], ["Al", 0.0, 5.041, 6.366], ["Al", 1.997, 0.57, 6.55], ["Al", 0.0, 16.666, 6.752], ["Al", 1.997, 12.207, 6.95], ["Al", 0.0, 7.751, 7.146], ["Al", 1.997, 3.291, 7.327], ["Al", 0.0, 19.381, 7.522], ["Al", 1.997, 14.917, 7.728], ["Al", 0.0, 10.454, 7.925], ["Al", 1.997, 6.0, 8.113], ["Al", 0.0, 1.535, 8.281], ["Al", 1.997, 17.625, 8.489], ["Al", 0.0, 13.165, 8.695], ["Al", 1.997, 8.705, 8.904], ["Al", 0.0, 4.258, 9.074], ["Al", 1.997, 20.349, 9.253], ["Al", 0.0, 15.884, 9.468], ["Al", 1.997, 11.411, 9.668], ["Al", 0.0, 6.962, 9.872], ["Al", 1.997, 2.513, 10.018], ["Al", 0.0, 18.595, 10.232], ["Al", 1.997, 14.14, 10.439], ["Al", 0.0, 9.664, 10.658], ["Al", 1.997, 5.219, 10.841], ["Al", 0.0, 0.752, 10.973], ["Al", 1.997, 16.853, 11.207], ["Al", 0.0, 12.397, 11.404], ["Al", 1.997, 7.92, 11.651], ["Al", 0.0, 3.48, 11.785], ["Al", 1.997, 19.56, 11.967], ["Al", 0.0, 15.116, 12.203], ["Al", 1.997, 10.632, 12.392], ["Al", 0.0, 6.194, 12.585], ["Al", 1.997, 1.749, 12.673], ["Al", 0.0, 17.828, 12.975], ["Al", 1.997, 13.374, 13.175], ["Al", 0.0, 8.867, 13.418], ["Al", 1.997, 4.435, 13.58], ["Al", 0.0, -0.026, 13.67], ["Al", 1.997, 16.121, 13.932], ["Al", 0.0, 11.64, 14.078], ["Al", 1.997, 7.139, 14.466], ["Al", 0.0, 2.703, 14.528], ["Al", 1.997, 18.786, 14.736], ["Al", 0.0, 14.37, 14.947], ["Al", 1.997, 9.778, 15.127], ["Al", 1.997, 0.971, 15.258], ["Al", 0.0, 5.369, 15.237], ["Al", 0.0, 17.136, 15.806], ["Al", 1.997, 12.656, 15.936], ["Al", 0.0, 19.803, 16.427], ["Al", 1.997, 3.475, 16.492], ["Al", 0.0, 7.892, 16.52], ["Al", 1.997, 15.379, 16.561], ["Al", 0.0, 10.855, 16.588], ["Al", 1.997, 0.574, 17.767], ["Al", 0.0, 5.097, 17.794], ["Al", 1.997, 18.174, 17.835], ["Al", 0.0, 13.757, 17.863], ["Al", 1.997, 9.521, 17.928], ["Al", 0.0, 2.374, 18.419], ["Al", 1.997, 6.854, 18.549], ["Al", 1.997, 15.651, 19.118], ["Al", 0.0, 11.253, 19.097], ["Al", 0.0, 20.06, 19.228], ["Al", 1.997, 4.088, 19.408], ["Al", 0.0, 8.504, 19.619], ["Al", 1.997, 12.985, 19.827], ["Al", 0.0, 17.421, 19.889], ["Al", 1.997, 1.358, 20.277], ["Al", 0.0, 5.839, 20.423], ["Al", 1.997, 10.256, 20.685], ["Al", 0.0, 14.716, 20.776], ["Al", 1.997, 19.149, 20.937], ["Al", 0.0, 3.093, 21.18], ["Al", 1.997, 7.546, 21.38], ["Al", 0.0, 12.031, 21.682], ["Al", 1.997, 16.476, 21.77], ["Al", 0.0, 0.35, 21.963], ["Al", 1.997, 4.835, 22.152], ["Al", 0.0, 9.278, 22.388], ["Al", 1.997, 13.762, 22.57], ["Al", 0.0, 18.202, 22.705], ["Al", 1.997, 2.115, 22.951], ["Al", 0.0, 6.571, 23.148], ["Al", 1.997, 11.034, 23.383], ["Al", 0.0, 15.501, 23.514], ["Al", 1.997, 19.946, 23.697], ["Al", 0.0, 3.858, 23.916], ["Al", 1.997, 8.314, 24.123], ["Al", 0.0, 12.795, 24.337], ["Al", 1.997, 17.244, 24.484], ["Al", 0.0, 1.129, 24.687], ["Al", 1.997, 5.602, 24.887], ["Al", 0.0, 10.067, 25.103], ["Al", 1.997, 14.539, 25.281], ["Al", 0.0, 18.987, 25.451], ["Al", 1.997, 2.884, 25.66], ["Al", 0.0, 7.343, 25.866], ["Al", 1.997, 11.817, 26.074], ["Al", 0.0, 16.282, 26.242], ["Al", 1.997, 0.172, 26.43], ["Al", 0.0, 4.635, 26.628], ["Al", 1.997, 9.099, 26.833], ["Al", 0.0, 13.573, 27.028], ["Al", 1.997, 18.033, 27.209], ["Al", 0.0, 1.925, 27.405], ["Al", 1.997, 6.385, 27.603], ["Al", 0.0, 10.852, 27.805], ["Al", 1.997, 15.322, 27.989], ["Al", 0.0, 19.778, 28.179], ["Al", 1.997, 3.674, 28.366], ["Al", 0.0, 8.14, 28.574]], "upper_crystal": {"fills_the_heights_above_A": 28.676, "vectors_A": [[3.9947, 0.0, 0.0], [0.0, 20.5638, 0.0], [-1.9973, 4.4619, 0.194]], "atoms_A": [["Al", 1.997, 2.91, 25.669]]}}, "run_times": ["r²SCAN relaxation between two leads, in our DFT code (188 atoms): 13 s on one H100.", "r²SCAN transmission in our DFT code (270 atoms): 3,302 s on 32 vCPUs (Intel Xeon).", "PBEsol transmission in our DFT code (270 atoms): 1,130 s on 32 vCPUs (AMD EPYC).", "LAK transmission in our DFT code (270 atoms): 4,065 s on 32 vCPUs (Intel Xeon)."]}